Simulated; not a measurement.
{"formula": "Sc4SiTe3", "space_group": "I4/mmm", "property": "orbital make-up of the electronic states", "method": {"name": "r²SCAN, with Löwdin's projections of the states", "program": "our DFT code", "known_error": "In our tests on 61 crystals, our DFT code and VASP agreed within 0.05 eV on a centre and 1 point on a share nine times in ten, but another choice of orbitals often changes a share by 10 to 60% of itself, and typically moves a centre by 0.1 eV, or by 0.3 for an early metal's d and 0.7 for a metal's p."}, "notes": ["Our DFT code projects the states on free atoms' orbitals, made orthogonal by Löwdin's method, and our own script averages over energy, so counts and shares are approximate.", "A shell's centre is the mean energy of the middle 80% of its filled states, over all its element's atoms, and its marks are the means around their 10% and 90% points. Its count includes its share of the bonds, so a formally empty shell has one too.", "Energies are from the Fermi level, and states are counted down to −17 eV. A shell may have gaps between its marks, so its centre is a mean and needn't be a level. Weight in a distant band can pull a mark far out, and the centre too.", "Densities of states are of both spins, and are converged to about 5%, except beside narrow peaks and in dips. Those at the Fermi level are averaged over about 0.1 eV, so beside a steep edge they take in its tail.", "The rest of the states lies in shells that aren't named, such as most elements' outer s, or in no orbital, as between the atoms. Most metals' empty p shells aren't projected on, so their neighbours' counts and shares take in part of that weight.", "The d shell of Sc is wide enough to take in part of the neighbours' states, so its weight in the filled states and at the Fermi level can be too high.", "These states are calculated without spin–orbit coupling, which would split Te 5p."], "structure": {"cell": {"a": 5.769, "c": 11.734}, "sites": [["Sc", "4c", 0, 0.5, 0], ["Sc", "4e", 0, 0, 0.2231], ["Si", "2a", 0, 0, 0], ["Te", "2b", 0, 0, 0.5], ["Te", "4d", 0, 0.5, 0.25]], "relaxed_in": "r²SCAN", "starting_structure": "a calculated one from the Alexandria database"}, "values": {"filled_shells": {"Sc 3d": {"electrons_per_atom": 1.9, "centre_eV": -2.71, "lower_mark_eV": -7.0, "upper_mark_eV": -0.3}, "Si 3p": {"electrons_per_atom": 3.4, "centre_eV": -2.09, "lower_mark_eV": -4.4, "upper_mark_eV": -1.5}, "Te 5s": {"electrons_per_atom": 1.7, "centre_eV": -12.72, "lower_mark_eV": -13.2, "upper_mark_eV": -11.9}, "Te 5p": {"electrons_per_atom": 4.7, "centre_eV": -4.36, "lower_mark_eV": -5.7, "upper_mark_eV": -3.0}}, "states_at_the_fermi_level_per_eV_per_atom": 0.47, "mean_states_per_eV_per_atom_in_ranges_from_the_fermi_level": {"−1.5 to 0 eV": 0.23, "−0.3 to 0 eV": 0.42, "0 to 0.3 eV": 0.5, "0 to 1.5 eV": 1.24}, "shares_at_the_fermi_level_percent": {"Sc 3d": 87, "Te 5p": 4, "Si 3p": 2, "the rest": 7}, "states_at_the_fermi_level_per_eV_per_atom_of_its_element": {"Sc 3d": 0.82, "Si 3p": 0.077, "Te 5s": 0.004, "Te 5p": 0.046}}, "ground_state": {"method": "r²SCAN", "program": "our DFT code", "energy_above_hull_meV_per_atom": 55, "magnetic_order": "none"}, "notes_on_the_results": {"notes": ["Within 1.5 eV of the Fermi level the density of states, per eV and atom and averaged over about 0.1 eV, is highest (2.25) at the upper end of that range. Within 1.5 eV of the Fermi level it is lowest (0.082) at −1.05 eV.", "The remaining notes are on the crystal's structure and ground state.", "Another structure of this formula, one from Alexandria in space group P2/c, lies 50 meV per atom below the crystal."]}, "run_times": {"this_property": ["Our DFT code, r²SCAN single point with density of states (8 atoms, 7×7×7 k-mesh, 13×13×13 k-mesh for the density of states): 16 s on 16 vCPUs (AMD EPYC)."]}}